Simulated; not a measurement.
{"formula": "HfSiO4", "space_group": "I4_1/amd", "property": "a dopant's or impurity's charge states, levels and formation energy", "of": {"defect": "Ta on Si's site"}, "series": ["Guests on Si's site in HfSiO4 (I4_1/amd)", "Ta on Si's site in different crystals"], "results": {"r²SCAN": {"method": {"name": "r²SCAN supercell at one k-point, searched from several starting structures in PBEsol, corrected for its size, and set against HSE06's band edges, with the energies of the states that are stable or nearly so from a larger supercell of 252 atoms", "program": "VASP 6.6.1 for the supercells and the alignment of the band edges, and our DFT code for the host's permittivities, gap in HSE06 and competing phases, with our own scripts for the search, the relaxations and the size correction", "known_error": "As it's run here, against 33 measured levels of 4d and 5d metals on a site (21 in Si or Ge), this method was 0.18 eV off on average, or 14% of the gap (35% at worst), and mostly too high, where guessing mid-gap is 26% off. Any that it didn't find in the gap (5) count as at its edge. That passed our mark. As it's run here, 16 levels of single donors were 0.12 eV from measured ones on average, or 39% of their mean depth. It gave no value for 4 more, which may be the harder ones. The tests of the method as it's run here weren't blind: the calculation, and our rules for which values count, were refined after results on those cases had been seen, though nothing was fitted to them. With earlier builds and no larger supercell, a blind test missed our pass mark on 20 donors, whose depths were 0.15 eV from measured ones on average (75% of the mean depth). Formation energies were checked only for 8 interstitial 3d metals in Si, and were 0.43 eV (16%) from measured ones on average, and mostly too low.", "formation_energies": "They are VASP's, all lowered by 0.07 eV, which is our DFT code's difference from it on single points at a charge of +1, each with its own elements. That is because VASP's PAW files here are lighter. At a charge of −2 the shifted energy still lies about 0.17 eV below our DFT code's."}, "values": {"host_band_gap_in_HSE06_eV": 7.25, "stable_charges": [1, 0, -2, -4, -5], "further_charges_may_be_stable": true, "transition_levels": [{"charges": "+1/0", "above_valence_band_eV": 5.2, "below_conduction_band_eV": 2.05}, {"charges": "0/-2", "above_valence_band_eV": 6.26, "below_conduction_band_eV": 0.98}, {"charges": "-2/-4", "above_valence_band_eV": 6.32, "below_conduction_band_eV": 0.92}, {"charges": "-4/-5", "above_valence_band_eV": 6.92, "below_conduction_band_eV": 0.32}], "formation_energy_with_fermi_level_at_valence_band_top_eV": {"+1": -2.1, "0": 3.1, "-1": 9.4, "-2": 15.63, "-3": 21.95, "-4": 28.27, "-5": 35.19}, "formation_energy_with_fermi_level_in_mid_gap_eV": 1.53, "growth_for_these_energies": {"favours_the_defect": "most", "chemical_potentials_from_elements_at_0_K_eV": {"Ta": -0.46, "Si": -1.02}, "in_equilibrium_with": ["solid Ta₅Si₃ from the Materials Project", "solid Ta₂O₅ (structure by analogy)", "solid HfO₂ from the Materials Project"]}, "unpaired_electrons": {"+1": 0, "0": 1, "-2": 1, "-4": 1, "-5": 0}, "capture_of_a_carrier": {"charge_before": 0, "captures": "hole", "zero_phonon_line_eV": 5.2, "relaxation_energy_eV": 1.3, "mean_phonon_energy_meV": 70, "huang_rhys_factor": 18.5, "classical_barrier_to_nonradiative_capture_eV": 2.93, "emission_peak_if_radiative_eV": 3.9, "emission_width_at_300_K_eV": 0.76}}, "bader_charges": {"method": "Bader's partition of r²SCAN's density in our DFT code, on VASP's structures and spins, in units of e. They are usually much smaller than formal charges.", "by_the_cell's_charge": {"+1": {"guest": 2.86, "atom_that_it_replaces": 3.32, "nearest_neighbours": [{"element": "O", "count": 4, "mean_charge": -1.23, "in_the_perfect_crystal": -1.53}]}, "0": {"guest": 2.44, "atom_that_it_replaces": 3.32, "nearest_neighbours": [{"element": "O", "count": 4, "mean_charge": -1.27, "in_the_perfect_crystal": -1.53}]}, "−2": {"guest": 2.05, "atom_that_it_replaces": 3.32, "nearest_neighbours": [{"element": "O", "count": 4, "mean_charge": -1.3, "in_the_perfect_crystal": -1.53}]}, "−4": {"guest": 1.67, "atom_that_it_replaces": 3.32, "nearest_neighbours": [{"element": "O", "count": 4, "mean_charge": -1.31, "in_the_perfect_crystal": -1.53}]}, "−5": {"guest": 1.44, "atom_that_it_replaces": 3.32, "nearest_neighbours": [{"element": "Si", "count": 1, "mean_charge": 2.06, "in_the_perfect_crystal": 3.32}, {"element": "O", "count": 4, "mean_charge": -1.34, "in_the_perfect_crystal": -1.53}]}}}, "second_code": {"method": "Our DFT code repeated the stable states in r²SCAN as single points on VASP's structures and spins, with its own PAW files and its own energies of the elements. It then searched each for a lower electronic state, with the spin free and the atoms held. The structures, the band edges, any change in a larger supercell and any hydrogen-like estimate are taken from the first calculation, so those aren't checked.", "levels_above_valence_band": {"(+1/0)": {"VASP_eV": 5.2, "dft_eV": 5.26, "difference_as_percent_of_the_gap": 0.9}, "(0/−2)": {"VASP_eV": 6.26, "dft_eV": 6.32, "difference_as_percent_of_the_gap": 0.7}, "(−2/−4)": {"VASP_eV": 6.32, "dft_eV": 6.29, "difference_as_percent_of_the_gap": -0.4}, "(−4/−5)": {"VASP_eV": 6.92, "dft_eV": 6.92, "difference_as_percent_of_the_gap": -0.1}}, "formation_energy_from_the_elements_in_mid_gap": {"VASP_eV": 2.15, "dft_eV": 2.08, "difference_as_percent": -3.3}, "search_by_charge": {"+1": "It found no state more than 0.05 eV lower.", "0": "It found no state more than 0.05 eV lower.", "−2": "It found no state more than 0.05 eV lower.", "−4": "It found no state more than 0.05 eV lower.", "−5": "It found no state more than 0.05 eV lower."}}, "g0w0": {"method": "Our DFT code ran G₀W₀ from r²SCAN, without spin–orbit coupling, on the host's own cell, with a k-mesh of 3×3×3, and on the defect's closed shells, with the supercell's 96 sites and one k-point. A closed shell's quasiparticle gives the level with the atoms held, and our own code corrects that for the cell's size, taking its charge as a point. VASP's energy of the relaxation that follows is added where an electron leaves, and subtracted where one arrives. A level that takes several electrons at once is the mean of its steps. These levels weren't converged in the cell's size or checked against measurements, and a d or f level can depend strongly on the functional from which G₀W₀ starts.", "host's_gap_eV": 8.12, "levels": {"(+1/0)": {"r²SCAN's_level_as_percent_of_HSE06's_gap": 72, "G₀W₀'s_level_above_its_valence_band_eV": 5.75, "as_percent_of_its_gap": 71, "steps": [{"from_charge": 1, "to_charge": 0, "G₀W₀'s_level_with_the_atoms_held_eV": 6.84, "r²SCAN's_relaxation_energy_eV": 1.11, "change_in_a_larger_supercell_eV": 0.03}]}, "(0/−2)": {"r²SCAN's_level_as_percent_of_HSE06's_gap": 86, "G₀W₀'s_level_above_its_valence_band_eV": 6.93, "as_percent_of_its_gap": 85, "steps": [{"from_charge": -1, "to_charge": 0, "G₀W₀'s_level_with_the_atoms_held_eV": 6.01, "r²SCAN's_relaxation_energy_eV": 0.93}, {"from_charge": -1, "to_charge": -2, "G₀W₀'s_level_with_the_atoms_held_eV": 8.01, "r²SCAN's_relaxation_energy_eV": 1.08, "change_in_a_larger_supercell_eV": -0.03}]}, "(−2/−4)": {"r²SCAN's_level_as_percent_of_HSE06's_gap": 87, "G₀W₀'s_level_above_its_valence_band_eV": 6.88, "as_percent_of_its_gap": 85, "steps": [{"from_charge": -3, "to_charge": -2, "G₀W₀'s_level_with_the_atoms_held_eV": 5.41, "r²SCAN's_relaxation_energy_eV": 1.24, "change_in_a_larger_supercell_eV": 0.18}, {"from_charge": -3, "to_charge": -4, "G₀W₀'s_level_with_the_atoms_held_eV": 7.94, "r²SCAN's_relaxation_energy_eV": 1.07, "change_in_a_larger_supercell_eV": 0.07}]}, "(−4/−5)": {"r²SCAN's_level_as_percent_of_HSE06's_gap": 96, "G₀W₀'s_level_above_its_valence_band_eV": 7.52, "as_percent_of_its_gap": 93, "steps": [{"from_charge": -5, "to_charge": -4, "G₀W₀'s_level_with_the_atoms_held_eV": 6.75, "r²SCAN's_relaxation_energy_eV": 0.68, "change_in_a_larger_supercell_eV": 0.09}]}}}}, "HSE06": {"method": {"name": "HSE06 supercell at one k-point, with the atoms relaxed from where r²SCAN left them after a search in PBEsol, and also from where the other hybrid did, and corrected for its size, with r²SCAN's changes of energy in a larger supercell of 252 atoms", "program": "Our DFT code, after the semilocal runs in VASP 6.6.1, with our own scripts for the search, the relaxations and the size correction", "known_error": "As it's run here, against 33 measured levels of 4d and 5d metals on a site (21 in Si or Ge), this method was 0.12 eV off on average, or 10% of the gap (32% at worst), and mostly too high, where guessing mid-gap is 26% off. Any that it didn't find in the gap (6) count as at its edge. That passed our mark. As it's run here, 19 levels of single donors were 0.10 eV from measured ones on average, or 32% of their mean depth. It gave no value for 1 more, which may be the harder ones. The tests of the method as it's run here weren't blind: the calculation, and our rules for which values count, were refined after results on those cases had been seen, though nothing was fitted to them. With an earlier build of VASP, no larger supercell and the atoms held, a blind test missed our pass mark on 20 donors, whose depths were 0.13 eV from measured ones on average (59% of the mean depth)."}, "values": {"host_band_gap_eV": 7.25, "stable_charges": [1, 0, -3, -4, -5], "further_charges_may_be_stable": true, "transition_levels": [{"charges": "+1/0", "above_valence_band_eV": 5.26, "below_conduction_band_eV": 1.98}, {"charges": "0/-3", "above_valence_band_eV": 6.34, "below_conduction_band_eV": 0.91}, {"charges": "-3/-4", "above_valence_band_eV": 6.37, "below_conduction_band_eV": 0.87}, {"charges": "-4/-5", "above_valence_band_eV": 6.98, "below_conduction_band_eV": 0.27}], "capture_of_a_carrier": {"charge_before": 0, "captures": "hole", "zero_phonon_line_eV": 5.26, "relaxation_energy_eV": 1.25, "mean_phonon_energy_meV": 70, "huang_rhys_factor": 17.8, "classical_barrier_to_nonradiative_capture_eV": 3.22, "emission_peak_if_radiative_eV": 4.01, "emission_width_at_300_K_eV": 0.74}}}, "DD-RSH-CAM": {"method": {"name": "DD-RSH-CAM supercell at one k-point, with the atoms relaxed from where r²SCAN left them after a search in PBEsol, and also from where the other hybrid did, and corrected for its size, with r²SCAN's changes of energy in a larger supercell of 252 atoms", "program": "Our DFT code, after the semilocal runs in VASP 6.6.1, with our own scripts for the search, the relaxations and the size correction", "known_error": "As it's run here, against 31 measured levels of 4d and 5d metals on a site (21 in Si or Ge), this method was 0.17 eV off on average, or 13% of the gap (32% at worst), and mostly too high, where guessing mid-gap is 25% off. Any that it didn't find in the gap (6) count as at its edge. That passed our mark. It gave no value for 2 more. As it's run here, 20 levels of single donors were 0.15 eV from measured ones on average, or 50% of their mean depth, and mostly too deep. The tests of the method as it's run here weren't blind: the calculation, and our rules for which values count, were refined after results on those cases had been seen, though nothing was fitted to them. With an earlier build of VASP, no larger supercell and the atoms held, a blind test missed our pass mark on 17 donors, whose depths were 0.19 eV from measured ones on average (79% of the mean depth)."}, "values": {"host_band_gap_eV": 8.89, "stable_charges": [1, 0, -1, -4, -5], "further_charges_may_be_stable": true, "transition_levels": [{"charges": "+1/0", "above_valence_band_eV": 6.24, "below_conduction_band_eV": 2.65}, {"charges": "0/-1", "above_valence_band_eV": 7.46, "below_conduction_band_eV": 1.43}, {"charges": "-1/-4", "above_valence_band_eV": 7.55, "below_conduction_band_eV": 1.34}, {"charges": "-4/-5", "above_valence_band_eV": 8.25, "below_conduction_band_eV": 0.65}], "capture_of_a_carrier": {"charge_before": 0, "captures": "hole", "zero_phonon_line_eV": 6.24, "relaxation_energy_eV": 1.36, "mean_phonon_energy_meV": 76, "huang_rhys_factor": 17.9, "classical_barrier_to_nonradiative_capture_eV": 4.38, "emission_peak_if_radiative_eV": 4.88, "emission_width_at_300_K_eV": 0.8}}}}, "agreement": "The functionals r²SCAN, HSE06 and DD-RSH-CAM agree that this defect can turn positive (a donor level) or negative (an acceptor level), but not on its charges: in r²SCAN it is stable at a charge of +1, 0, −2, −4 and −5; in HSE06 at +1, 0, −3, −4 and −5; in DD-RSH-CAM at +1, 0, −1, −4 and −5. A level counts here however deep it is, and needn't dope the crystal. Further charges may be stable in each. Of the levels that can be compared, (+1/0) differs most: r²SCAN, HSE06 and DD-RSH-CAM put it 72%, 73% and 70% of the way up their gaps, and differ by 3% of the gap. These results aren't independent: the hybrids start from r²SCAN's structures and spins, or from each other's, and try no other charge, and r²SCAN takes HSE06's band edges.", "formation_energy_from_the_elements_in_mid_gap": {"about": "The guest comes from its element at 0 K, and any atom that it replaces returns to its own, so no compound limits their chemical potentials. The Fermi level is in the middle of HSE06's gap, and each method has its own lowest charge there. The elements have r²SCAN's structures and magnetic orders in each method, but for weak moments and moves worth under 0.05 eV, and any change that r²SCAN found in a larger supercell is added in each. Unless it's noted otherwise, the r²SCAN and rev-vdW-DF2 values are VASP's, shifted by our DFT code's difference from it on single points in r²SCAN. The HSE06 value comes from the same code and supercells as its levels, with no dispersion forces. The rev-vdW-DF2 value comes from single points in VASP on r²SCAN's structures and spins, at each charge within 0.5 eV of the lowest in r²SCAN. HSE06's and rev-vdW-DF2's formation energies haven't been checked against measurements. HSE06's value rests on elemental Ta, and a hybrid is poorly suited to a metal with partly filled d bands.", "r²SCAN": {"program": "VASP, shifted towards our DFT code", "charge": 1, "energy_eV": 2.08}, "HSE06": {"program": "our DFT code", "charge": 1, "energy_eV": 2.13, "by_charge_with_fermi_level_at_valence_band_top_eV": {"+1": -1.49, "0": 3.77, "−3": 22.78, "−4": 29.15, "−5": 36.13}}, "rev-vdW-DF2": {"program": "VASP, shifted towards our DFT code", "charge": 1, "energy_eV": 2.29}, "agreement": {"on_the_sign": "they agree", "spread_eV": 0.21, "spread_as_percent_of_the_mean_size": 10}}, "explaining_quantities": {"about": "These are for the first supercell, and the charges that came out stable, except those whose energy is only an estimate. Each functional relaxes from the last one's structure, and stops once it's predicted to gain under 8 meV more (16 in r²SCAN, after its first step), so distances may be a few hundredths of an Å off its own minimum, or still the last one's. One k-point can split bonds that should be equal, by as much as 6% for a soft centre in a narrow gap, and so a splitting of that size doesn't show a real distortion. A guest's move off its site may be false too. Orbitals are Kohn–Sham ones at the supercell's one k-point, which misses the band edges, and count from that functional's own valence-band top with no correction for the cell's charge, so they aren't transition levels. The nearest atoms needn't all be bonded.", "host_band_edges_on_r²SCAN's_structure_with_the_mean_potentials_aligned": {"r²SCAN": {"valence_band_top_eV": 0.0, "conduction_band_bottom_eV": 5.95}, "HSE06": {"valence_band_top_eV": -0.82, "conduction_band_bottom_eV": 6.43}}, "host_static_permittivity_in_r²SCAN_principal_values": [11.6, 11.6, 11.6], "r²SCAN": {"moments_and_shares": "within VASP's atomic spheres", "nearest_atoms_of_the_replaced_atom_Å": {"O": [1.63, 1.63, 1.63, 1.63]}, "by_charge": {"+1": {"nearest_atoms_Å": {"O": [1.82, 1.82, 1.82, 1.82]}, "guest_off_its_site_Å": 0.0, "largest_move_of_a_host_atom_Å": 0.2, "the_cell's_moment_μB": 0, "highest_filled_orbital": {"eV": -0.05, "percent_on_the_guest": 0}, "lowest_empty_orbital": {"eV": 4.95, "percent_on_the_guest": 64}}, "0": {"nearest_atoms_Å": {"O": [1.87, 1.87, 1.87, 1.87]}, "guest_off_its_site_Å": 0.0, "largest_move_of_a_host_atom_Å": 0.33, "the_cell's_moment_μB": 1, "moment_on_the_guest_μB": 0.6, "highest_filled_orbital": {"eV": 4.0, "percent_on_the_guest": 71}, "lowest_empty_orbital": {"eV": 5.55, "percent_on_the_guest": 56}}, "-2": {"nearest_atoms_Å": {"O": [1.9, 1.9, 1.91, 2.09]}, "guest_off_its_site_Å": 0.5, "largest_move_of_a_host_atom_Å": 0.61, "the_cell's_moment_μB": 1, "moment_on_the_guest_μB": 0.64, "highest_filled_orbital": {"eV": 4.45, "percent_on_the_guest": 72}, "lowest_empty_orbital": {"eV": 5.62, "percent_on_the_guest": 38}}, "-4": {"nearest_atoms_Å": {"O": [1.96, 1.96, 2.0, 2.07]}, "guest_off_its_site_Å": 0.46, "largest_move_of_a_host_atom_Å": 1.62, "the_cell's_moment_μB": 1, "moment_on_the_guest_μB": 0.43, "highest_filled_orbital": {"eV": 4.16, "percent_on_the_guest": 50}, "lowest_empty_orbital": {"eV": 5.26, "percent_on_the_guest": 41}}, "-5": {"nearest_atoms_Å": {"O": [2.0, 2.01, 2.03, 2.09], "Si": [2.43]}, "guest_off_its_site_Å": 0.5, "largest_move_of_a_host_atom_Å": 1.8, "the_cell's_moment_μB": 0, "highest_filled_orbital": {"eV": 4.59, "percent_on_the_guest": 45}, "lowest_empty_orbital": {"eV": 5.67, "percent_on_the_guest": 26}}}}, "HSE06": {"moments_and_shares": "Hirshfeld's and Voronoi's, in our DFT code", "nearest_atoms_of_the_replaced_atom_Å": {"O": [1.62, 1.62, 1.62, 1.62]}, "by_charge": {"+1": {"nearest_atoms_Å": {"O": [1.81, 1.81, 1.81, 1.81]}, "guest_off_its_site_Å": 0.0, "largest_move_of_a_host_atom_Å": 0.19, "the_cell's_moment_μB": 0, "highest_filled_orbital": {"eV": -0.05, "percent_on_the_guest": 0}, "lowest_empty_orbital": {"eV": 6.29, "percent_on_the_guest": 46}}, "0": {"nearest_atoms_Å": {"O": [1.86, 1.86, 1.86, 1.86]}, "guest_off_its_site_Å": 0.0, "largest_move_of_a_host_atom_Å": 0.33, "the_cell's_moment_μB": 1, "moment_on_the_guest_μB": 0.69, "highest_filled_orbital": {"eV": 4.54, "percent_on_the_guest": 57}, "lowest_empty_orbital": {"eV": 6.97, "percent_on_the_guest": 36}}, "-3": {"nearest_atoms_Å": {"O": [1.86, 1.88, 1.98, 2.04]}, "guest_off_its_site_Å": 0.31, "largest_move_of_a_host_atom_Å": 1.3, "the_cell's_moment_μB": 0, "highest_filled_orbital": {"eV": 4.35, "percent_on_the_guest": 34}, "lowest_empty_orbital": {"eV": 6.29, "percent_on_the_guest": 32}}, "-4": {"nearest_atoms_Å": {"O": [1.95, 1.96, 1.99, 2.07]}, "guest_off_its_site_Å": 0.46, "largest_move_of_a_host_atom_Å": 1.62, "the_cell's_moment_μB": 1, "moment_on_the_guest_μB": 0.5, "highest_filled_orbital": {"eV": 4.68, "percent_on_the_guest": 42}, "lowest_empty_orbital": {"eV": 6.45, "percent_on_the_guest": 31}}, "-5": {"nearest_atoms_Å": {"O": [2.0, 2.01, 2.03, 2.08], "Si": [2.43]}, "guest_off_its_site_Å": 0.5, "largest_move_of_a_host_atom_Å": 1.8, "the_cell's_moment_μB": 0, "highest_filled_orbital": {"eV": 5.13, "percent_on_the_guest": 37}, "lowest_empty_orbital": {"eV": 6.9, "percent_on_the_guest": 20}}}}, "DD-RSH-CAM": {"moments_and_shares": "Hirshfeld's and Voronoi's, in our DFT code", "nearest_atoms_of_the_replaced_atom_Å": {"O": [1.61, 1.61, 1.61, 1.61]}, "by_charge": {"+1": {"nearest_atoms_Å": {"O": [1.8, 1.8, 1.8, 1.8]}, "guest_off_its_site_Å": 0.0, "largest_move_of_a_host_atom_Å": 0.19, "the_cell's_moment_μB": 0, "highest_filled_orbital": {"eV": -0.05, "percent_on_the_guest": 0}, "lowest_empty_orbital": {"eV": 7.92, "percent_on_the_guest": 45}}, "0": {"nearest_atoms_Å": {"O": [1.86, 1.86, 1.86, 1.86]}, "guest_off_its_site_Å": 0.0, "largest_move_of_a_host_atom_Å": 0.33, "the_cell's_moment_μB": 1, "moment_on_the_guest_μB": 0.71, "highest_filled_orbital": {"eV": 4.82, "percent_on_the_guest": 59}, "lowest_empty_orbital": {"eV": 8.55, "percent_on_the_guest": 38}}, "-1": {"nearest_atoms_Å": {"O": [1.91, 1.91, 1.91, 1.91]}, "guest_off_its_site_Å": 0.0, "largest_move_of_a_host_atom_Å": 0.45, "the_cell's_moment_μB": 0, "highest_filled_orbital": {"eV": 5.78, "percent_on_the_guest": 56}, "lowest_empty_orbital": {"eV": 8.8, "percent_on_the_guest": 7}}, "-4": {"nearest_atoms_Å": {"O": [1.94, 1.97, 2.0, 2.07]}, "guest_off_its_site_Å": 0.44, "largest_move_of_a_host_atom_Å": 1.58, "the_cell's_moment_μB": 1, "moment_on_the_guest_μB": 0.54, "highest_filled_orbital": {"eV": 5.19, "percent_on_the_guest": 45}, "lowest_empty_orbital": {"eV": 8.12, "percent_on_the_guest": 29}}, "-5": {"nearest_atoms_Å": {"O": [2.0, 2.02, 2.02, 2.09], "Si": [2.43]}, "guest_off_its_site_Å": 0.48, "largest_move_of_a_host_atom_Å": 1.78, "the_cell's_moment_μB": 0, "highest_filled_orbital": {"eV": 5.76, "percent_on_the_guest": 39}, "lowest_empty_orbital": {"eV": 8.53, "percent_on_the_guest": 20}}}}}, "structure": {"host": {"relaxed_in": "r²SCAN", "relaxed_by": "our DFT code", "origin_choice": 2, "cell": {"a": 6.581, "c": 5.971}, "sites": [["Hf", "4a", 0, 0.75, 0.125], ["Si", "4b", 0, 0.25, 0.375], ["O", "16h", 0, 0.0654, 0.1948]], "starting_structure": "a measured one from the Crystallography Open Database"}, "defect_in_r²SCAN": {"supercell_vectors_Å": [[6.581, -6.581, 5.971], [6.581, 6.581, 5.971], [-6.581, -6.581, 5.971]], "the_16_nearest_atoms_from_the_guest_by_charge_Å": {"+1": [["O", 0.0, -1.34, -1.23], ["O", -1.34, 0.0, 1.23], ["O", 0.0, 1.34, -1.23], ["O", 1.34, 0.0, 1.23], ["Hf", 0.0, 0.0, 3.1], ["Hf", 0.0, 0.0, -3.1], ["O", 0.0, 2.05, 2.55], ["O", -2.05, 0.0, -2.55], ["O", 0.0, -2.05, 2.56], ["O", 2.05, 0.0, -2.56], ["O", -3.27, 1.21, -0.41], ["O", 1.22, -3.27, 0.41], ["O", -3.27, -1.21, -0.41], ["O", -1.21, -3.27, 0.41], ["O", 3.27, 1.21, -0.41], ["O", -1.21, 3.27, 0.41]], "0": [["O", 0.2, -1.31, -1.32], ["O", -0.2, 1.31, -1.32], ["O", -1.3, 0.2, 1.33], ["O", 1.31, -0.21, 1.33], ["Hf", 0.0, 0.0, -3.09], ["Hf", 0.0, 0.0, 3.09], ["O", -2.08, -0.07, -2.59], ["O", 0.07, 2.08, 2.59], ["O", 2.08, 0.06, -2.59], ["O", -0.07, -2.08, 2.6], ["O", -3.25, -1.2, -0.39], ["O", 3.25, 1.2, -0.39], ["O", 1.2, 3.25, 0.39], ["O", -1.2, -3.25, 0.39], ["O", -3.27, 1.22, -0.43], ["O", -1.22, 3.27, 0.43]], "-2": [["O", 0.57, -1.3, -1.26], ["O", 0.57, 1.31, -1.25], ["O", -0.89, -0.02, 1.69], ["O", 1.65, 0.0, 1.28], ["Si", -2.59, 0.0, -1.33], ["O", -1.52, 0.0, -2.61], ["Hf", 0.55, 0.0, -3.04], ["Hf", -2.87, 0.0, 1.33], ["Hf", 0.53, 0.0, 3.15], ["O", -0.72, -3.18, 0.45], ["O", -0.72, 3.19, 0.45], ["O", 0.5, 2.1, 2.65], ["O", 0.51, -2.1, 2.66], ["O", -3.16, -1.3, -0.45], ["O", -3.16, 1.31, -0.45], ["Si", 0.5, -3.27, 1.53]], "-4": [["O", 1.69, 0.98, -0.11], ["O", -1.68, 0.18, 1.0], ["O", -0.24, -1.25, -1.54], ["O", -0.56, 1.29, -1.52], ["Si", -0.21, -2.3, 0.88], ["Hf", -0.45, -0.06, 2.84], ["Hf", 2.71, -0.07, 1.31], ["O", -0.3, 2.04, 2.29], ["Hf", -0.37, 0.02, -3.22], ["O", 2.97, -1.21, -0.68], ["O", 1.76, 0.1, -2.81], ["O", -0.39, -2.15, 2.49], ["O", -1.53, -3.08, 0.11], ["O", 0.89, -3.32, 0.14], ["Si", 3.01, 0.05, -1.73], ["O", 0.79, 3.38, 0.13]], "-5": [["O", -1.26, -0.3, 1.52], ["O", 0.21, -1.74, -0.99], ["O", 0.91, 1.79, 0.33], ["O", 1.28, -0.58, 1.54], ["Si", -2.26, -0.19, -0.87], ["Hf", -0.07, -0.52, -2.81], ["Hf", -0.14, 2.55, -1.29], ["O", 2.06, -0.37, -2.31], ["Hf", 0.01, -0.41, 3.21], ["O", 0.1, 1.7, 2.83], ["O", -2.17, -0.4, -2.49], ["O", -1.22, 3.01, 0.71], ["Si", 0.14, 2.91, 1.67], ["O", 3.29, 0.74, -0.13], ["O", -3.05, -1.56, -0.1], ["O", -3.36, 0.84, -0.13]]}}}, "notes": {"on all the methods": ["Charges from +1 to −5 were calculated, in a supercell of 96 atoms whose images lie 11.1 Å apart. There, at one mean-value k-point, away from Γ, VASP relaxed 116 defect structures with PBEsol, and then, with r²SCAN, the best at each charge that the defect held. A relaxation stops, often at its first step in the second functional, once it is predicted to gain under 4 meV more in the first or 8 meV in the second (16 after its first step), and that gain is counted. One that runs out of steps may have up to 50 meV left. The size correction (after Kumagai and Oba) uses a static permittivity of 11.6. Of the structures in PBEsol, 68 began from random distortions, at charges of +1, 0, −1, −2, −3, −4 and −5. Where PBEsol left other forms near the best there, the lowest few were relaxed in r²SCAN too. Last, seven in PBEsol began from the best structure of a nearby charge. That stage, with its finds carried to nearby charges, lowered the first supercell's own state by 0.59 eV at −3, 1.02 eV at −4 and 0.80 eV at −5. Since the first supercell's size can decide between close structures, two more of them, at charges of −1 and −2, were relaxed in r²SCAN in a larger one too. No clearly lower state came of that.", "Only the nearest neighbours are listed, so longer bonds may be left out.", "Every value leaves out spin–orbit coupling, which in r²SCAN hardly changes the host's gap. It is strong in the 5d shell of Ta, so any level or spin that involves that shell is less sure.", "The host was relaxed with its symmetry kept. On a coarser k-mesh that both codes took, VASP's gap with the supercell's PAW files differs from our DFT code's in HSE06 by −0.108 eV (−1.5%), and in DD-RSH-CAM by −0.195 eV (−2.2%). The conduction-band bottom is set by our DFT code's gap, so depths below it from VASP's cells would change by as much against VASP's own.", "DD-RSH-CAM's share of exact exchange comes from the electronic permittivity in r²SCAN, and wasn't made self-consistent. Fitted to the screening in the random-phase approximation on r²SCAN's bands, its inverse range is 1.49 Å⁻¹.", "The search can still miss a lower structure. In 91 settled defects of a random sample, twelve further random starting structures at each charge that they held lowered the least energy at some Fermi level by over 0.1 eV in 11, in r²SCAN's first supercell. The median of those falls was 0.4 eV (17% of the gap), and the largest 1.9 eV. Counting unstable charges too, 27 of 424 states fell by over 0.1 eV. This record's values include no such further random structures.", "To scale any error here, 0.1 eV is 1.4% of this crystal's gap in HSE06. The tests and other runs of ours that the methods' notes cite mostly used earlier builds of the programs."], "on r²SCAN": ["Aligned by the mean electrostatic potential, HSE06's valence-band top lies 0.82 eV below r²SCAN's, and its conduction-band bottom 0.48 eV above r²SCAN's, whose gap is 5.95 eV with the supercell's settings. Unless it is said below, a deep level stays put while those edges move, so its depth changes by that edge's shift.", "With r²SCAN, VASP also relaxed the states that are stable or nearly so in a larger supercell, of 252 atoms whose images lie 14.5 Å apart, and corrected them likewise. That changed their energies by −0.07 eV at +1, −0.04 eV at 0, −0.04 eV at −1, −0.06 eV at −2, +0.12 eV at −3, +0.19 eV at −4 and +0.27 eV at −5. The results include those changes, while the structures and the relaxation that follows a capture are the first cell's. Any other charge takes the change of the nearest one that was repeated. Counting from the valence-band top, the first cell alone gave (+1/0) at 5.17 eV; (0/−3) at 6.23 eV; (−3/−4) at 6.24 eV; (−4/−5) at 6.84 eV. A still larger cell might move (−2/−4) by up to as much again, either way.", "The level (0/−2) takes more than one electron at once, but there the charge −1 lies 0.04 eV higher, so near that a negative U isn't shown. The level (−2/−4) takes more than one electron at once, but there the charge −3 lies 0.01 eV higher, so near that a negative U isn't shown.", "At a charge of +1, it has 4 O at 1.82 Å, where Si had 4 O at 1.62 Å. At a charge of 0, with one unpaired electron and 81% of the atoms' spin on one Ta, it has 4 O at 1.87 Å, where Si had 4 O at 1.62 Å. At a charge of −2, with one unpaired electron and 78% of the atoms' spin on one Ta, it has 4 O at 1.90 to 2.09 Å, where Si had 4 O at 1.62 Å, and lies 0.5 Å off the site. At a charge of −4, with one unpaired electron and 56% of the atoms' spin on one Ta, it has 4 O at 1.96 to 2.07 Å, where Si had 4 O at 1.62 Å, and lies 0.5 Å off the site, and one O atom has moved 1.6 Å off its site. At a charge of −5, it has 4 O at 2.00 to 2.09 Å and 1 Si at 2.43 Å, where Si had 4 O at 1.62 Å, and lies 0.5 Å off the site, and one O atom has moved 1.8 Å off its site.", "At a charge of 0 the defect can capture a hole from the valence-band top, which frees 5.20 eV. The atoms then move, by 2.5 amu^½ Å in mass-weighted distance, and give 1.30 eV to phonons, so the emission peaks at 3.90 eV. Of that relaxation, 0.37 eV is the correction for the cell's size, mostly for the ions' polarisation beyond it. The motion and its forces are only those within the cell. By the forces that set off that motion, the phonons' mean energy is 70 meV, and so the Huang–Rhys factor is 18. That makes the band 0.71 eV wide at half its height in the cold, and 0.76 eV at 300 K. The two states' parabolas cross 2.9 eV up, which is the classical barrier to capture without light. Any error in HSE06's gap passes into these energies. Stiff modes rule the phonons' mean energy, so the Huang–Rhys factor is a lower bound. This isn't the light of a transition within Ta's own d or f shells, which wasn't calculated. The hole is taken from its band's edge, though by this method it first traps itself in this crystal, by 0.36 eV, which would lower the zero-phonon line by as much. In our tests of an earlier version of this method in GaN, emission peaks were 0.15 to 0.9 eV too low, or 4 to 26% of its gap.", "Where Ta has a partly filled d or f shell, its levels are less sure, since r²SCAN misplaces such a shell. At a charge of −5 the correction for the cell's size is 3.1 eV. It takes the charge as a point, and hasn't been tested here at so high a charge, so what rests on that state is less sure than usual. The search stops at a charge of −5, though the defect may have room for more electrons. So a level may be missing, and the formation energy too high where the Fermi level is high.", "O₂ is taken as no richer than at 1000 K and 1 bar, and all else is at 0 K. With the Fermi level less than 2.10 eV above the valence-band top, or less than 0.21 eV below the conduction-band bottom, its energy is below zero, so it would form until it had pushed the Fermi level back.", "The supercell's shape and volume were held, and the strain around this Ta reaches its images, so the formation energies may be too high or too low.", "The size correction reaches 3.1 eV in the first supercell, so the energy at a charge of −4 and −5 is less sure. The level (−4/−5) lies inside r²SCAN's own conduction band, and would leave the gap if it moved with that edge to HSE06's. By this method, the last electron at a charge of −5 is bound hardly more deeply, if at all, than one that traps itself in the perfect crystal, which gains 0.55 eV with its self-interaction avoided. So it may belong or pass to the host, and that charge may not be stable. HSE06 often makes so wide a gap too narrow, by a few tenths of an eV or, in the widest, by over 2 eV, so levels may lie further from one edge or both than is given, and one just inside the true gap may be missed. The edges' error also passes into the formation energies of charged states, and of those with a shallow or localised carrier.", "The chemical potentials rest on energies at 0 K in r²SCAN, by our DFT code, of the elements, the host and any competing phases, each relaxed within its symmetry and searched for lower magnetic states in small cells. Those phases were picked from lists of known and predicted crystals by earlier calculations and learned potentials' estimates, so one may have been missed. Unmeasured cells that seem to be only the host with a little of the guest weren't counted."], "on HSE06": ["Our DFT code then relaxed the perfect cell and eleven of the defect's structures in HSE06, on the same lattice. The perfect cell's atoms moved by up to 0.01 Å, which gained 0.07 eV, and the defect's structures were given the same moves beforehand. The valence-band top and the gap of 7.24 eV are HSE06's by our DFT code for the crystal's own cell, whose atoms were relaxed likewise, but on a k-mesh and with its symmetry kept. That hardly changed the gap.", "At each structure's end our DFT code searched for a lower electronic state, with the net spin free. The atoms were held in that search, so it can miss a state that is lower only once they have moved. For the states that count it found none more than 0.03 eV lower.", "At a charge of −1 the defect was also relaxed from the structure and spin that it has in DD-RSH-CAM, which gave no clearly lower state that it holds tightly.", "With r²SCAN, VASP also relaxed the states that are stable or nearly so in a larger supercell, of 252 atoms whose images lie 14.5 Å apart, and corrected them likewise. That changed their energies by −0.07 eV at +1, −0.04 eV at 0, −0.04 eV at −1, −0.06 eV at −2, +0.12 eV at −3, +0.19 eV at −4 and +0.27 eV at −5. HSE06 wasn't run in that cell, and its energies at those charges are given the same changes. A still larger cell might move a level by up to as much again, either way. Any other charge takes the change of the nearest one that was repeated.", "As the Fermi level rises through the gap, the defect's charge goes from +1 to 0, then −3, then −4, then −5. (+1/0) lies 5.26 eV above the valence-band top and 1.98 eV below the conduction-band bottom. (0/−3) lies 6.34 eV above the valence-band top and 0.91 eV below the conduction-band bottom. It takes more than one electron at once, but there the charge −1 lies 0.01 eV higher and −2 lies 0.05 eV higher, so near that a negative U isn't shown. (−3/−4) lies 6.37 eV above the valence-band top and 0.87 eV below the conduction-band bottom. (−4/−5) lies 6.98 eV above the valence-band top and 0.27 eV below the conduction-band bottom.", "Counting from the valence-band top, the study from r²SCAN's energies, in the same gap, has (+1/0) at 5.20 eV; (0/−2) at 6.26 eV; (−2/−4) at 6.32 eV; (−4/−5) at 6.92 eV.", "At a charge of +1, it has 4 O at 1.81 Å, where Si had 4 O at 1.62 Å. At a charge of 0, with one unpaired electron and 70% of the atoms' spin on one Ta, it has 4 O at 1.86 Å, where Si had 4 O at 1.62 Å. At a charge of −3, it has 4 O at 1.86 to 2.04 Å, where Si had 4 O at 1.62 Å, and lies 0.3 Å off the site, and one O atom has moved 1.3 Å off its site. At a charge of −4, with one unpaired electron and 51% of the atoms' spin on one Ta, it has 4 O at 1.95 to 2.07 Å, where Si had 4 O at 1.62 Å, and lies 0.5 Å off the site, and one O atom has moved 1.6 Å off its site. At a charge of −5, it has 4 O at 2.00 to 2.08 Å and 1 Si at 2.43 Å, where Si had 4 O at 1.62 Å, and lies 0.5 Å off the site, and one O atom has moved 1.8 Å off its site.", "The defect's own relaxation in HSE06 gained 0.01 eV at +1, 0.01 eV at 0, 0.01 eV at −1, 0.01 eV at −2, 0.02 eV at −3, 0.02 eV at −4 and 0.02 eV at −5.", "At a charge of 0 the defect can capture a hole from the valence-band top, which frees 5.26 eV. The atoms then move, by 2.5 amu^½ Å in mass-weighted distance, and give 1.25 eV to phonons, so the emission peaks at 4.01 eV. Of that relaxation, 0.36 eV is the correction for the cell's size, mostly for the ions' polarisation beyond it. The motion and its forces are only those within the cell. By the forces that set off that motion, the phonons' mean energy is 70 meV, and so the Huang–Rhys factor is 18. That makes the band 0.70 eV wide at half its height in the cold, and 0.74 eV at 300 K. The two states' parabolas cross 3.2 eV up, which is the classical barrier to capture without light. Any error in HSE06's gap passes into these energies. Stiff modes rule the phonons' mean energy, so the Huang–Rhys factor is a lower bound. This isn't the light of a transition within Ta's own d or f shells, which wasn't calculated. This hybrid's light, as it's calculated here, wasn't checked against measurement.", "Where Ta has a partly filled d or f shell, its levels are less sure, since its starting structures and spins come from semilocal functionals, and a hybrid too can misplace such a shell. That near the conduction-band bottom, and at so high a charge, (−4/−5) may not lie in the gap at all, given the error of the correction for the cell's size. At a charge of −5 the correction for the cell's size is 2.8 eV. It takes the charge as a point, and hasn't been tested here at so high a charge, so what rests on that state is less sure than usual. The search stops at a charge of −5, though the defect may have room for more electrons. So a level may be missing where the Fermi level is high.", "In the study in r²SCAN, the last electron at a charge of −5 is bound hardly more deeply, if at all, than one that traps itself in the perfect crystal, which gains 0.55 eV with its self-interaction avoided. So it may belong or pass to the host, and that charge may not be stable. HSE06 often makes so wide a gap too narrow, by a few tenths of an eV or, in the widest, by over 2 eV, so levels may lie further from one edge or both than is given, and one just inside the true gap may be missed."], "on DD-RSH-CAM": ["Our DFT code then relaxed the perfect cell and eleven of the defect's structures in DD-RSH-CAM, on the same lattice. The perfect cell's atoms moved by up to 0.01 Å, which gained 0.30 eV, and the defect's structures were given the same moves beforehand. The valence-band top and the gap of 8.89 eV are DD-RSH-CAM's by our DFT code for the crystal's own cell, whose atoms were relaxed likewise, but on a k-mesh and with its symmetry kept. That narrowed the gap by 0.03 eV. DD-RSH-CAM's share of exact exchange falls from 100% at short range to 27% at long range, which is the inverse of the crystal's electronic permittivity, and is half way between at 0.3 Å. Where a band edge is made of d levels whose shell isn't full, DD-RSH-CAM's gap can be far too wide: by 1 to 3 eV in the monoxides from MnO to NiO (Liu et al., 2020, J. Phys.: Condens. Matter 32, 015502). In our tests it is 0.7 eV too wide in TiO₂, whose shell is empty, and in LiCoO₂, whose cobalt has no moment, it is 6.5 eV where HSE06 gives 4.2.", "At each structure's end our DFT code searched for a lower electronic state, with the net spin free. The atoms were held in that search, so it can miss a state that is lower only once they have moved. At a charge of −1 the state that counts is that search's, with opposed moments and no net spin, and lies 0.05 eV below the state with no net spin from which the search began, which is part of its gain on relaxing.", "At a charge of −1 the defect was also relaxed from the structure and spin that it has in HSE06, which gave no clearly lower state that it holds tightly.", "With r²SCAN, VASP also relaxed the states that are stable or nearly so in a larger supercell, of 252 atoms whose images lie 14.5 Å apart, and corrected them likewise. That changed their energies by −0.07 eV at +1, −0.04 eV at 0, −0.04 eV at −1, −0.06 eV at −2, +0.12 eV at −3, +0.19 eV at −4 and +0.27 eV at −5. DD-RSH-CAM wasn't run in that cell, and its energies at those charges are given the same changes. A still larger cell might move a level by up to as much again, either way. Any other charge takes the change of the nearest one that was repeated.", "As the Fermi level rises through the gap, the defect's charge goes from +1 to 0, then −1, then −4, then −5. (+1/0) lies 6.24 eV above the valence-band top and 2.65 eV below the conduction-band bottom. (0/−1) lies 7.46 eV above the valence-band top and 1.43 eV below the conduction-band bottom. (−1/−4) lies 7.55 eV above the valence-band top and 1.34 eV below the conduction-band bottom. It takes more than one electron at once, but there the charge −2 lies 0.08 eV higher and −3 lies 0.02 eV higher, so near that a negative U isn't shown. (−4/−5) lies 8.25 eV above the valence-band top and 0.65 eV below the conduction-band bottom.", "Counting from the valence-band top, the study from r²SCAN's energies, in HSE06's gap of 7.2 eV, has (+1/0) at 5.20 eV; (0/−2) at 6.26 eV; (−2/−4) at 6.32 eV; (−4/−5) at 6.92 eV. That puts (+1/0) 2.05 eV, (0/−2) 0.98 eV, (−2/−4) 0.93 eV and (−4/−5) 0.32 eV below HSE06's conduction-band bottom.", "At a charge of +1, it has 4 O at 1.80 Å, where Si had 4 O at 1.61 Å. At a charge of 0, with one unpaired electron and 71% of the atoms' spin on one Ta, it has 4 O at 1.86 Å, where Si had 4 O at 1.61 Å. At a charge of −1, it has 4 O at 1.91 Å, where Si had 4 O at 1.61 Å. At a charge of −4, with one unpaired electron and 54% of the atoms' spin on one Ta, it has 4 O at 1.94 to 2.07 Å, where Si had 4 O at 1.61 Å, and lies 0.4 Å off the site, and one O atom has moved 1.6 Å off its site. At a charge of −5, it has 4 O at 2.00 to 2.09 Å and 1 Si at 2.43 Å, where Si had 4 O at 1.61 Å, and lies 0.5 Å off the site, and one O atom has moved 1.8 Å off its site.", "The defect's own relaxation in DD-RSH-CAM gained 0.01 eV at +1, 0.01 eV at 0, 0.06 eV at −1, 0.02 eV at −2, 0.07 eV at −3, 0.06 eV at −4 and 0.06 eV at −5.", "At a charge of 0 the defect can capture a hole from the valence-band top, which frees 6.24 eV. The atoms then move, by 2.4 amu^½ Å in mass-weighted distance, and give 1.36 eV to phonons, so the emission peaks at 4.88 eV. Of that relaxation, 0.38 eV is the correction for the cell's size, mostly for the ions' polarisation beyond it. The motion and its forces are only those within the cell. By the forces that set off that motion, the phonons' mean energy is 76 meV, and so the Huang–Rhys factor is 18. That makes the band 0.76 eV wide at half its height in the cold, and 0.80 eV at 300 K. The two states' parabolas cross 4.4 eV up, which is the classical barrier to capture without light. Any error in DD-RSH-CAM's gap passes into these energies. Stiff modes rule the phonons' mean energy, so the Huang–Rhys factor is a lower bound. This isn't the light of a transition within Ta's own d or f shells, which wasn't calculated. This hybrid's light, as it's calculated here, wasn't checked against measurement.", "Where Ta has a partly filled d or f shell, its levels are less sure, since its starting structures and spins come from semilocal functionals, and a hybrid too can misplace such a shell. At a charge of −5 the correction for the cell's size is 2.8 eV. It takes the charge as a point, and hasn't been tested here at so high a charge, so what rests on that state is less sure than usual. The search stops at a charge of −5, though the defect may have room for more electrons. So a level may be missing where the Fermi level is high.", "In the study in r²SCAN, the last electron at a charge of −5 is bound hardly more deeply, if at all, than one that traps itself in the perfect crystal, which gains 0.55 eV with its self-interaction avoided. So it may belong or pass to the host, and that charge may not be stable."]}, "run_times": ["HSE06 single point, with a search for lower states, in our DFT code, 2 runs (96 atoms): 658 s each on 8 vCPUs (AMD EPYC, Intel Xeon).", "HSE06 relaxation, with a search for lower states, in our DFT code, 12 runs (96 atoms): 410 to 6,780 s each on 8 vCPUs (AMD EPYC, Intel Xeon).", "HSE06 band edges of the host in our DFT code (12 atoms): 18 s on 16 vCPUs (AMD EPYC).", "HSE06 relaxation of the host's own cell in our DFT code (12 atoms): 39 s on 8 vCPUs (AMD EPYC).", "HSE06 band edges of the host in our DFT code (12 atoms): 88 s on 8 vCPUs (Intel Xeon).", "DD-RSH-CAM single point, with a search for lower states, in our DFT code, 2 runs (96 atoms): 692 to 839 s each on 8 vCPUs (AMD EPYC, Intel Xeon).", "DD-RSH-CAM relaxation, with a search for lower states, in our DFT code, 12 runs (96 atoms): 620 to 13,097 s each on 8 vCPUs (AMD EPYC, Intel Xeon).", "DD-RSH-CAM band edges of the host in our DFT code (12 atoms): 33 s on 16 vCPUs (AMD EPYC).", "DD-RSH-CAM relaxation of the host's own cell in our DFT code (12 atoms): 637 s on 8 vCPUs (Intel Xeon).", "DD-RSH-CAM band edges of the host in our DFT code (12 atoms): 148 s on 8 vCPUs (Intel Xeon).", "HSE06 single point of a reference in our DFT code, 2 runs (1 to 2 atoms): 11 to 27 s each on 8 vCPUs (AMD EPYC).", "r²SCAN single point, with a search for lower states, in our DFT code, 6 runs (96 atoms): 58 to 333 s each on 8 vCPUs (AMD EPYC, Intel Xeon).", "r²SCAN single point of a reference in our DFT code, 2 runs (1 to 2 atoms): 3 to 4 s each on 8 vCPUs (AMD EPYC).", "G₀W₀ of the host in our DFT code (12 atoms): 10 s on 16 vCPUs (AMD EPYC).", "G₀W₀ of a doped supercell in our DFT code, 4 runs (96 atoms): 95 to 272 s each on 16 vCPUs (AMD EPYC, Intel Xeon)."]}